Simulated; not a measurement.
{"formula": "Nb2Co2GaSb", "space_group": "I-42d", "property": "piezoelectric response", "method": {"name": "r²SCAN, from the Berry phases and stresses of strained cells, the Born charges and the vibrations at Γ, at 0 K", "program": "dft", "known_error": "In our tests of r²SCAN on three crystals like wurtzite, d₃₃ was 2 to 20% from the measured one, and a soft crystal's coefficients, or those whose electrons' and atoms' parts largely cancel, can be much further off."}, "notes": ["The coefficients are the independent ones of one domain, in Voigt's notation, with x along a and y in the plane of a and b. e is for a held strain, and d for a free crystal. Both change sign in the inverted crystal.", "The values leave out spin–orbit coupling.", "The remaining notes are on the crystal's structure and ground state.", "r²SCAN puts the magnetic metals Cr, Fe and Co too low in energy beside many of their compounds, so one that has been made can seem unstable, most of all where that element is among its competing phases.", "In an intermetallic compound, boride, carbide or silicide of a transition metal, the gap in r²SCAN can be too wide as well as too narrow."], "caution": "The crystal's structure or ground state is in some doubt; see the notes after the results.", "values": {"largest_longitudinal_e_C_per_m2": 1.16, "largest_longitudinal_d_pC_per_N": 6.7, "largest_shear_d_pC_per_N": 11.7, "size_of_hydrostatic_d_pC_per_N": 0.0, "largest_longitudinal_g_mV_m_per_N": 21.6, "largest_thickness_coupling_k2_percent": 1.5, "largest_shear_thickness_coupling_k2_percent": 3.8, "largest_clamped_film_e31f_C_per_m2": 1.23, "largest_harvesting_figure_GPa": 5.0, "e_C_per_m2": {"e14": 1.0, "e36": 1.03}, "d_pC_per_N": {"d14": 11.6, "d36": 11.7}, "elastic_constants_GPa": {"C11": 323, "C12": 106, "C13": 105, "C33": 319, "C44": 86.1, "C66": 87.7}}, "structure": {"cell": {"a": 5.817, "c": 11.602}, "sites": [["Nb", "8c", 0, 0, 0.2428], ["Co", "8d", 0.2483, 0.25, 0.125], ["Ga", "4a", 0, 0, 0], ["Sb", "4b", 0, 0, 0.5]], "relaxed_in": "r²SCAN", "starting_structure": "a calculated one from the Open Quantum Materials Database"}, "ground_state": {"method": "r²SCAN", "program": "dft", "energy_above_hull_meV_per_atom": 15, "magnetic_order": "none"}, "notes_on_the_results": {"notes": ["The longitudinal e is largest in size along (x, y, z) = (0.58, 0.58, 0.58), at +1.16 C/m². Of that, +0.61 comes from the electrons with the atoms held, and +0.55 from the atoms' shifts, to which the vibration at 262 cm⁻¹ (56% Co, 23% Nb and 21% Sb, by kinetic energy) gives +0.38.", "A plate's most nearly longitudinal thickness vibration has a coupling k² of up to 1.5%, with the plate's normal along (x, y, z) = (0.58, 0.58, 0.58). Along it, the static permittivity with the cell held is 33.8, and the stiffness against stretching is 293 GPa. A shear thickness vibration's k² is up to 3.8%, with the normal along (x, y, z) = (0.70, 0.00, 0.71). Its motion is along (x, y, z) = (0.00, 1.00, 0.00), with an e of 1.01 C/m² in size and a stiffness at zero field of 86.9 GPa. The static permittivity along that normal is 33.7.", "In a film that its substrate holds in the plane, the transverse coefficient e₃₁,f, which is the charge on its faces for a stretch in the plane, is up to 1.23 C/m² in size, with the film's normal along (x, y, z) = (0.41, 0.41, 0.81). With that normal, e₃₁,f is −1.23 C/m² for a stretch along (x, y, z) = (0.71, −0.71, 0.00), against −0.37 for one across that. Of the −1.23, −0.64 comes from the electrons with the atoms held, and −0.59 from the atoms' shifts, to which the vibration at 253 cm⁻¹ (78% Co and 14% Nb, by kinetic energy) gives −0.37. The harvesting figure e₃₁,f²/ε is up to 5.0 GPa, with the normal along (x, y, z) = (0.41, 0.41, 0.81), where the film's relative permittivity is 34.4.", "In size, the largest longitudinal d is 6.7 pC/N, along (x, y, z) = (0.58, 0.58, 0.58). The largest voltage coefficient g of a plate with electrodes on its faces, which is d over the free crystal's permittivity, both along its normal, is 21.6 mV m/N, along (x, y, z) = (0.58, 0.58, 0.58). The largest shear coefficient of any cut is 11.7 pC/N in size, with the field along c, and the shear in the plane normal to the field. The crystal isn't polar, so an equal pressure on all sides gives no polarisation.", "The remaining notes are on the crystal's structure and ground state.", "The crystal lies 15 meV per atom above another structure of this formula, one from our own calculations in space group R3m."]}, "run_times": {"this_property": ["r²SCAN DFPT Γ-point phonons, permittivity and Born charges with their ground state (12 atoms, 147 k-points, further k-points of its own for the field's response): 2.4 min on 16 vCPUs (Intel Xeon).", "r²SCAN single point with Berry-phase polarisation (12 atoms, 8×8×8 k-mesh): 86 s on 4 vCPUs (Intel Xeon).", "r²SCAN single point with Berry-phase polarisation, 4 runs (12 atoms, 8×8×8 k-mesh): 24 to 44 s each on 16 vCPUs, summing to 2.3 min.", "Together these used 81 vCPU-minutes."]}}